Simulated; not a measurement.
{"material": "amorphous SiO₂/largely crystalline HfO₂ with an oxide layer of 50% Mg and 50% Nb, at 10.9×10¹⁴ cations/cm²", "family": "thinner and thicker dipole layers between amorphous silica and largely crystalline hafnia", "design": {"dopant": "Mg", "codopant": "Nb", "share": 50, "cations": 12}, "added_cations_1e14_per_cm2": {"Mg": 5.44, "Nb": 5.44}, "method": "Learned potentials made this structure. NEP89 quenched the two films, and PET-MAD relaxed them, and then, with every mass set to 25 u, melted the middle of the stack at 5000 K, held it at 3200 K for 4.5 ps, cooled it to 1400 K in 9 ps and then to 100 K, and relaxed it. r²SCAN at 500 eV (PAW, Γ point, dipole correction) then relaxed it for up to 12 steps, towards 0.12 eV/Å. Atoms tagged 0 stayed where the potentials put them, and those tagged 2 moved as one body. The undoped stacks' and crystalline oxides' values were calculated beforehand in the DFT code, with the same PAW files. A threshold shift is the vacuum step of a blank, which is the same stack with a layer of HfO₂, less this stack's. The blank's layer has as many cations as this one. What HSE06 adds to the blank is taken from a blank with eight. No cell was tested for whether bonds still join the silica to the hafnia.", "check_against_measurements": "At this dose the method failed its check. With La, Al and Y, mean shifts from the blank were 0.37 V off, where predicting no shift gives 0.29, though the three came out in the measured order. From the stack with no layer, which wasn't the check's zero, they were 0.20 V off. The measured values were interpolated or scaled from other doses, and the other elements and quantities are unchecked at this one. Measured with Mg alone, in other stacks: −0.2 V (Ritzenthaler et al., ICICDT 2015) and −0.5 V (Sato et al., VLSI Symposium 2008), both at unknown doses. No measured shift was compared for Nb.", "limits": "There is no silicon channel, gate metal or fixed charge, and the layer was put at the interface by hand. The potentials have no explicit long-range electrostatics. PET-MAD's energies favour large dipoles more than r²SCAN's do, so it probably exaggerates differences between layers. The slab's free faces can set its gap. The melt's height is fixed by an assumed volume for each oxide, which the added thickness mostly repeats.", "note": "This is one small glass. Its step scatters from glass to glass by 0.6 to 1.2 V, depending on the layer, so only the mean of many is a prediction. A state's shares are as the DFT code divides it among the atoms, and another division would give other shares.", "zero_of_the_shifts": "The blank only adds HfO₂ to HfO₂, which should shift nothing, yet its vacuum step lies 0.41 ± 0.05 V from that of the stack with no layer, for an unknown cause. So the zero of these shifts is unsure by about that much, and those from the blank were mostly more negative than the measured ones. This layer's mean shift is negative from the blank and positive from the stack with no layer, so the calculation doesn't show which way it moves a threshold.", "threshold_shift_of_all_cells_V": {"mean": -0.16, "standard_error": 0.075, "cells": 128, "mean_from_the_stack_with_no_layer": 0.25}, "r2SCAN": {"vacuum_step_hafnia_less_silica_eV": -2.681, "slab_gap_eV": 1.305, "highest_filled_state_shares": {"Si": 0.05, "O": 0.94, "Hf": 0.0, "Nb": 0.0, "Mg": 0.01}, "lowest_empty_state_shares": {"Si": 0.0, "O": 0.33, "Hf": 0.03, "Nb": 0.62, "Mg": 0.01}, "threshold_shift_V": 1.177, "largest_force_left_eV_per_angstrom": 0.277, "dopants": {"Mg": {"effective_coordination_number": 4.66, "oxygen_bond_angstrom": 2.032, "share_of_its_oxygens_on_Si": 0.23, "share_of_its_oxygens_on_Hf": 0.69}, "Nb": {"effective_coordination_number": 4.75, "oxygen_bond_angstrom": 1.919, "share_of_its_oxygens_on_Si": 0.35, "share_of_its_oxygens_on_Hf": 0.54}}, "Si_O_Si_bridges": 40, "oxygens_on_one_Si": 16, "O_O_bonds": 0}, "structure_from_the_learned_potentials": {"cell_angstrom": [10.5, 10.5, 30.0], "elements": "Si O Si O O O O O O Si O O Si O O O Si O O O Si O O O Si O O O O O Si O Si Si Si Si Si Si O O O O O Si Si O O O Si O O Si O Si Si O O Si O Si O O O O Si O O O O O Si O O Hf O O O O O O O O Hf Hf O Hf O O Hf O O O O O O O O O Hf Hf Hf Hf Hf Hf Hf O Hf O O O O O Hf Hf Hf Hf O O O Hf O O O Hf O O O Hf O O O O O Hf Hf O O O O Hf O Hf O O Nb Nb O O O O Mg O Nb O Mg O O Nb Mg O O O O Nb O O O Nb Mg O Mg O O O Mg O O", "tags": "001010011000010001111111000001010000111000110110110101100110010001101110211221221112112121212112221212111221111211212211222211222212122112121221111111111111111111111111111111111", "positions_angstrom": [[4.132, 8.754, 5.893], [2.688, 8.373, 5.192], [0.874, 10.389, 12.668], [7.721, 10.191, 6.255], [8.019, 0.55, 14.159], [3.812, 10.216, 6.501], [1.936, 1.716, 6.012], [4.902, 2.017, 10.177], [3.77, 8.569, 12.596], [5.612, 3.394, 6.605], [0.353, 2.418, 8.102], [10.269, 0.332, 6.608], [8.254, 7.881, 8.429], [9.594, 2.598, 10.294], [8.756, 3.938, 7.864], [3.432, 5.638, 8.312], [9.342, 2.672, 8.695], [4.763, 2.553, 15.476], [10.237, 1.711, 15.14], [8.847, 2.695, 12.803], [3.089, 9.054, 11.109], [5.287, 4.626, 10.592], [5.826, 3.378, 12.864], [1.364, 6.096, 9.776], [0.407, 1.832, 6.563], [3.043, 1.366, 8.281], [9.001, 9.326, 8.412], [4.945, 4.82, 6.182], [0.233, 7.231, 5.513], [1.592, 9.538, 11.496], [9.237, 6.753, 5.952], [3.247, 7.89, 9.995], [8.638, 3.799, 6.237], [2.546, 6.866, 8.936], [3.883, 5.871, 6.757], [1.753, 7.31, 6.039], [1.158, 5.632, 15.866], [8.378, 2.236, 11.308], [3.744, 10.356, 10.44], [9.83, 2.774, 5.736], [2.514, 5.866, 5.861], [5.71, 3.415, 8.21], [1.886, 6.726, 12.16], [0.786, 5.798, 11.273], [7.04, 8.724, 6.035], [0.426, 4.218, 15.583], [1.654, 10.11, 14.082], [8.46, 1.379, 8.217], [5.789, 3.299, 9.805], [0.804, 1.497, 12.399], [4.424, 7.41, 6.781], [8.257, 10.091, 12.691], [5.634, 8.903, 5.231], [5.793, 4.901, 12.119], [1.694, 2.758, 11.892], [9.16, 6.843, 7.574], [8.917, 5.226, 5.524], [3.494, 1.331, 9.823], [7.513, 8.736, 12.704], [3.354, 1.25, 6.713], [6.888, 8.104, 7.557], [9.867, 9.888, 12.778], [7.098, 3.296, 5.94], [4.581, 2.198, 6.201], [8.854, 0.055, 7.367], [1.938, 1.449, 17.167], [7.952, 0.683, 11.507], [1.863, 7.658, 7.658], [7.913, 7.409, 9.866], [3.527, 10.415, 15.859], [8.895, 1.988, 14.254], [8.114, 7.74, 5.289], [9.167, 1.57, 24.754], [8.827, 3.386, 20.65], [4.634, 2.419, 18.662], [6.358, 1.567, 24.804], [9.168, 5.072, 24.752], [5.499, 4.98, 17.062], [1.428, 3.318, 22.993], [3.923, 8.568, 24.755], [5.218, 1.477, 20.919], [2.714, 4.952, 21.141], [1.058, 0.115, 15.948], [10.462, 10.316, 24.381], [3.956, 7.655, 15.06], [6.505, 1.39, 19.252], [3.918, 1.574, 24.75], [10.479, 4.836, 20.459], [7.795, 1.569, 23.281], [7.24, 3.303, 19.372], [3.959, 6.817, 22.796], [5.197, 7.052, 18.724], [9.174, 8.57, 24.755], [7.956, 1.518, 21.116], [2.467, 6.92, 19.353], [3.915, 5.072, 24.756], [6.357, 5.068, 24.806], [3.953, 3.325, 22.795], [6.571, 5.229, 18.717], [5.212, 6.818, 24.381], [6.795, 8.502, 19.333], [2.547, 5.07, 23.279], [4.085, 3.172, 20.475], [9.896, 8.098, 17.174], [4.121, 6.74, 20.596], [6.678, 3.319, 22.992], [10.465, 6.819, 24.377], [5.38, 10.122, 18.992], [8.089, 8.637, 21.024], [7.968, 5.061, 21.225], [10.446, 1.986, 20.599], [9.204, 3.317, 22.798], [7.599, 10.256, 16.252], [1.295, 1.462, 19.09], [7.795, 5.069, 23.281], [4.218, 10.15, 20.669], [9.207, 10.317, 22.797], [1.108, 5.069, 24.802], [2.606, 10.314, 19.37], [9.257, 10.36, 20.68], [1.108, 1.568, 24.808], [6.364, 8.57, 24.807], [6.681, 10.318, 22.989], [5.208, 3.319, 24.379], [2.846, 2.874, 13.1], [5.345, 8.414, 20.885], [6.683, 6.82, 22.994], [5.215, 10.317, 24.379], [1.431, 10.319, 22.993], [3.958, 10.315, 22.798], [0.028, 7.34, 18.987], [9.208, 6.82, 22.795], [10.42, 4.946, 17.873], [2.55, 8.57, 23.281], [2.544, 1.569, 23.282], [2.555, 1.842, 21.027], [2.228, 5.715, 17.125], [1.434, 6.82, 22.987], [0.265, 8.828, 21.073], [10.458, 3.317, 24.381], [2.016, 3.542, 19.151], [7.8, 8.569, 23.282], [1.115, 8.567, 24.804], [2.831, 8.552, 21.126], [1.264, 5.331, 19.01], [4.377, 9.498, 14.547], [1.234, 8.994, 17.222], [7.898, 10.357, 19.163], [6.044, 9.486, 15.254], [8.031, 4.408, 17.28], [1.239, 3.447, 21.106], [7.778, 8.563, 17.306], [3.21, 6.715, 13.41], [9.62, 9.879, 16.141], [4.156, 6.405, 16.999], [8.106, 2.959, 15.287], [7.006, 5.764, 12.473], [9.549, 3.484, 16.7], [6.442, 3.374, 16.326], [9.865, 6.221, 11.696], [6.774, 1.341, 17.137], [0.102, 10.271, 19.113], [1.118, 4.227, 11.71], [1.391, 8.719, 19.656], [4.414, 5.484, 12.858], [2.381, 2.22, 10.558], [4.708, 0.54, 13.318], [4.523, 2.342, 13.662], [3.954, 1.511, 17.042], [2.187, 5.749, 14.612], [9.124, 6.712, 20.739], [5.144, 4.949, 20.257], [7.223, 3.025, 10.496], [0.032, 6.807, 15.87], [8.149, 7.094, 11.698], [7.798, 6.728, 19.164], [9.993, 2.289, 18.008]]}, "structure_after_r2SCAN": {"cell_angstrom": [10.5, 10.5, 30.0], "elements": "Si O Si O O O O O O Si O O Si O O O Si O O O Si O O O Si O O O O O Si O Si Si Si Si Si Si O O O O O Si Si O O O Si O O Si O Si Si O O Si O Si O O O O Si O O O O O Si O O Hf O O O O O O O O Hf Hf O Hf O O Hf O O O O O O O O O Hf Hf Hf Hf Hf Hf Hf O Hf O O O O O Hf Hf Hf Hf O O O Hf O O O Hf O O O Hf O O O O O Hf Hf O O O O Hf O Hf O O Nb Nb O O O O Mg O Nb O Mg O O Nb Mg O O O O Nb O O O Nb Mg O Mg O O O Mg O O", "tags": "001010011000010001111111000001010000111000110110110101100110010001101110211221221112112121212112221212111221111211212211222211222212122112121221111111111111111111111111111111111", "positions_angstrom": [[4.132, 8.754, 5.893], [2.688, 8.373, 5.192], [0.765, 10.46, 12.658], [7.721, 10.191, 6.255], [7.778, 0.686, 14.143], [3.812, 10.216, 6.501], [1.936, 1.716, 6.012], [4.647, 2.276, 10.308], [3.613, 8.659, 12.556], [5.612, 3.394, 6.605], [0.353, 2.418, 8.102], [10.269, 0.332, 6.608], [8.254, 7.881, 8.429], [9.517, 2.567, 10.296], [8.756, 3.938, 7.864], [3.432, 5.638, 8.312], [9.342, 2.672, 8.695], [4.297, 2.862, 15.267], [10.095, 1.764, 14.943], [8.691, 2.758, 12.742], [2.957, 9.144, 11.071], [5.349, 4.766, 10.651], [5.822, 3.439, 12.887], [1.298, 6.116, 9.681], [0.407, 1.832, 6.563], [3.043, 1.366, 8.281], [9.001, 9.326, 8.412], [4.945, 4.82, 6.182], [0.233, 7.231, 5.513], [1.44, 9.567, 11.487], [9.237, 6.753, 5.952], [3.163, 7.972, 9.976], [8.638, 3.799, 6.237], [2.546, 6.866, 8.936], [3.883, 5.871, 6.757], [1.753, 7.31, 6.039], [0.853, 6.002, 15.514], [8.266, 2.218, 11.265], [3.616, 10.484, 10.49], [9.83, 2.774, 5.736], [2.514, 5.866, 5.861], [5.71, 3.415, 8.21], [2.213, 6.376, 11.944], [0.775, 5.871, 11.197], [7.04, 8.724, 6.035], [-0.007, 4.62, 15.406], [1.564, 10.179, 14.074], [8.46, 1.379, 8.217], [5.696, 3.404, 9.815], [0.76, 1.566, 12.402], [4.424, 7.41, 6.781], [8.14, 10.145, 12.756], [5.634, 8.903, 5.231], [5.954, 4.971, 12.165], [1.46, 2.865, 11.727], [9.16, 6.843, 7.574], [8.917, 5.226, 5.524], [3.35, 1.44, 9.834], [7.467, 8.752, 12.787], [3.354, 1.25, 6.713], [6.888, 8.104, 7.557], [9.756, 10.029, 12.899], [7.098, 3.296, 5.94], [4.581, 2.198, 6.201], [8.854, 0.055, 7.367], [1.421, 1.819, 16.994], [7.861, 0.669, 11.509], [1.863, 7.658, 7.658], [7.93, 7.401, 9.876], [3.086, 10.658, 15.994], [8.71, 2.098, 14.202], [8.114, 7.74, 5.289], [8.707, 1.999, 24.476], [8.375, 3.782, 20.296], [4.139, 2.81, 18.453], [5.898, 1.996, 24.526], [8.708, 5.501, 24.473], [4.938, 5.252, 16.833], [0.968, 3.747, 22.714], [3.463, 8.997, 24.477], [4.766, 1.879, 20.684], [2.248, 5.378, 20.9], [0.729, 0.299, 15.869], [10.002, 10.746, 24.102], [3.633, 7.914, 15.046], [6.043, 1.792, 18.965], [3.458, 2.003, 24.472], [9.967, 5.249, 20.122], [7.335, 1.998, 23.003], [6.754, 3.728, 19.044], [3.499, 7.246, 22.517], [4.672, 7.421, 18.458], [8.713, 8.999, 24.476], [7.472, 1.912, 20.773], [1.931, 7.312, 19.137], [3.455, 5.501, 24.477], [5.897, 5.497, 24.527], [3.492, 3.754, 22.517], [6.017, 5.612, 18.444], [4.752, 7.248, 24.103], [6.344, 8.858, 19.068], [2.086, 5.499, 23.001], [3.667, 3.577, 20.266], [9.478, 8.184, 16.946], [3.632, 7.138, 20.336], [6.218, 3.748, 22.713], [10.004, 7.248, 24.098], [4.961, 10.504, 18.762], [7.618, 9.104, 20.723], [7.516, 5.42, 20.964], [9.995, 2.391, 20.439], [8.744, 3.746, 22.519], [7.27, 10.561, 16.271], [0.871, 1.93, 18.92], [7.334, 5.498, 23.002], [3.797, 10.534, 20.413], [8.747, 10.746, 22.519], [0.648, 5.498, 24.524], [2.178, 10.777, 19.166], [8.808, 10.806, 20.356], [0.647, 1.997, 24.53], [5.904, 8.999, 24.528], [6.221, 10.747, 22.711], [4.747, 3.748, 24.1], [2.705, 3.264, 12.773], [4.888, 8.781, 20.629], [6.223, 7.249, 22.716], [4.755, 10.746, 24.101], [0.971, 10.748, 22.714], [3.497, 10.744, 22.52], [-0.531, 7.8, 18.917], [8.747, 7.249, 22.516], [9.765, 5.833, 17.52], [2.09, 8.999, 23.003], [2.084, 1.998, 23.003], [2.081, 2.34, 20.761], [1.745, 6.068, 16.918], [0.974, 7.25, 22.709], [-0.177, 9.411, 20.818], [9.998, 3.746, 24.103], [1.465, 4.046, 18.86], [7.339, 8.998, 23.004], [0.654, 8.996, 24.526], [2.381, 8.959, 20.844], [0.731, 5.826, 18.694], [3.915, 9.787, 14.614], [0.82, 9.171, 17.244], [7.488, 10.74, 18.695], [5.602, 9.923, 15.277], [7.463, 4.994, 16.89], [0.764, 3.939, 20.832], [7.365, 8.738, 17.085], [3.282, 6.808, 13.316], [9.274, 10.068, 16.111], [3.682, 6.738, 16.745], [7.915, 3.107, 15.221], [7.317, 5.637, 12.412], [9.045, 4.118, 16.558], [6.005, 3.678, 16.066], [10.105, 6.666, 11.815], [6.309, 1.767, 16.912], [-0.331, 10.809, 18.816], [0.714, 4.254, 11.517], [0.925, 9.179, 19.38], [4.756, 5.729, 13.082], [2.097, 2.264, 10.399], [4.212, 0.746, 13.284], [4.272, 2.577, 13.458], [3.438, 1.946, 16.842], [2.078, 5.908, 14.46], [8.633, 7.091, 20.465], [4.677, 5.358, 20.047], [7.107, 2.965, 10.45], [-0.134, 7.287, 15.406], [8.246, 7.186, 11.716], [7.252, 7.066, 18.997], [9.427, 3.084, 18.02]]}, "run_times": ["melt and quench of 2 cells with the learned potential PET-MAD, 64 runs (177 atoms): 2,523 to 6,088 s each on 4 vCPUs (AMD EPYC, Intel Xeon).", "r²SCAN relaxation, 128 runs (177 atoms): 108 to 919 s each on 16 vCPUs (AMD EPYC, Intel Xeon).", "HSE06 single point, 4 runs (177 atoms): 481 to 632 s each on 16 vCPUs (AMD EPYC)."]}